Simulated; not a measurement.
{"formula": "Zr2Pd3Au4", "space_group": "C2/m", "property": "orbital make-up of the electronic states", "method": {"name": "r²SCAN, with Löwdin's projections of the states", "program": "our DFT code", "known_error": "In our tests on 61 crystals, our DFT code and VASP agreed within 0.05 eV on a centre and 1 point on a share nine times in ten, but another choice of orbitals often changes a share by 10 to 60% of itself, and typically moves a centre by 0.1 eV, or by 0.3 for an early metal's d and 0.7 for a metal's p."}, "notes": ["Our DFT code projects the states on free atoms' orbitals, made orthogonal by Löwdin's method, and our own script averages over energy, so counts and shares are approximate.", "A shell's centre is the mean energy of the middle 80% of its filled states, over all its element's atoms, and its marks are the means around their 10% and 90% points. Its count includes its share of the bonds, so a formally empty shell has one too.", "Energies are from the Fermi level, and states are counted down to −12 eV, or −17 for Zr 4d. A shell may have gaps between its marks, so its centre is a mean and needn't be a level. Weight in a distant band can pull a mark far out, and the centre too.", "Densities of states are of both spins, and are converged to about 5%, except beside narrow peaks and in dips. Those at the Fermi level are averaged over about 0.1 eV, so beside a steep edge they take in its tail.", "The rest of the states lies in shells that aren't named, such as most elements' outer s, or in no orbital, as between the atoms. Most metals' empty p shells aren't projected on, so their neighbours' counts and shares take in part of that weight.", "These states are calculated without spin–orbit coupling, which would split Au 5d."], "structure": {"cell": {"a": 9.379, "b": 4.015, "c": 8.781, "beta": 111.01}, "sites": [["Zr", "4i", 0.329, 0, 0.7686], ["Pd", "2a", 0, 0, 0], ["Pd", "4i", 0.3289, 0, 0.439], ["Au", "4i", 0.0044, 0, 0.3354], ["Au", "4i", 0.3354, 0, 0.1098]], "relaxed_in": "r²SCAN", "starting_structure": "a calculated one from the Alexandria database"}, "values": {"filled_shells": {"Zr 4d": {"electrons_per_atom": 2.9, "centre_eV": -3.03, "lower_mark_eV": -6.2, "upper_mark_eV": -0.4}, "Pd 4d": {"electrons_per_atom": 9.3, "centre_eV": -3.05, "lower_mark_eV": -5.3, "upper_mark_eV": -1.6}, "Au 5d": {"electrons_per_atom": 9.6, "centre_eV": -4.96, "lower_mark_eV": -6.3, "upper_mark_eV": -2.7}}, "states_at_the_fermi_level_per_eV_per_atom": 0.34, "mean_states_per_eV_per_atom_in_ranges_from_the_fermi_level": {"−1.5 to 0 eV": 0.5, "−0.3 to 0 eV": 0.44, "0 to 0.3 eV": 0.28, "0 to 1.5 eV": 0.42}, "shares_at_the_fermi_level_percent": {"Zr 4d": 41, "Pd 4d": 17, "Au 5d": 7, "the rest": 34}, "states_at_the_fermi_level_per_eV_per_atom_of_its_element": {"Zr 4d": 0.63, "Pd 4d": 0.18, "Au 5d": 0.056}}, "ground_state": {"method": "r²SCAN", "program": "our DFT code", "energy_above_hull_meV_per_atom": 10, "magnetic_order": "none"}, "notes_on_the_results": {"notes": ["Within 1.5 eV of the Fermi level the density of states, per eV and atom and averaged over about 0.1 eV, is highest (0.71) at the upper end of that range. Within 1.5 eV of the Fermi level it is lowest (0.26) at +0.15 eV."]}, "run_times": {"this_property": ["Our DFT code, r²SCAN single point with density of states (9 atoms, 10×10×10 k-mesh, 19×19×19 k-mesh for the density of states): 99 s on 16 vCPUs (AMD EPYC)."]}}